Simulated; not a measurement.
{"formula": "ZrTe2", "space_group": "P-3m1", "property": "phonon spectrum", "method": {"name": "harmonic phonons by finite displacements in r²SCAN+rVV10", "program": "The DFT code for the forces and phonopy 4.13 for the interpolation, with our own scripts for the force constants and sums", "known_error": "In our tests on crystals that r²SCAN makes metals without moments, the entropy at 298 K was typically 2% from the measured one and at worst 13% too low (13 crystals), the highest optical frequency at Γ, without any longitudinal shift, typically 4% and at worst 14% (14), and the zone's boundary wasn't tested."}, "notes": ["The force constants are from frozen waves at 4 distinct wavevectors, on a superlattice that is at least 7 Å across.", "The electrons are smeared by 0.15 eV, which weakens any anomaly that comes from the Fermi surface.", "The sums over the modes are given whether or not the crystal survives to each temperature, and leave out anharmonicity, thermal expansion and the electrons' part.", "The k-points can move a metal's low modes far: in our tests a denser mesh raised one by half in one metal, and made a large imaginary one real in another.", "An instability that the Fermi surface causes between the calculated wavevectors could be missed, as could a weak one to a uniform strain.", "The Debye temperature is that of a Debye spectrum with the same mean frequency, and can lie far from the usual one, which rests on the sound waves.", "The dispersion's lines are in the reciprocal axes of the conventional cell, and run from Γ up to the wave that doubles the primitive cell. A point with * is interpolated, which is least sure for the lowest branches, and can make a real mode imaginary. On a superlattice under 10 Å across, a low mode with * can be off by half or more, as one was in our test of HfVGe.", "The values leave out spin–orbit coupling."], "caution": "Some of these results are doubtful; see the notes after them.", "values": {"has_imaginary_modes": false, "highest_frequency_cm-1": 225, "optical_frequencies_at_gamma_cm-1": [104, 104, 112, 112, 143, 216], "frequencies_at_zone_boundary_cm-1": {"A": [25, 25, 42, 101, 101, 113, 113, 137, 225], "L": [65, 66, 76, 98, 107, 123, 139, 153, 208], "M": [72, 73, 80, 97, 105, 124, 137, 155, 212]}, "dispersion_cm-1": {"(ζ, 0, 0)": {"ζ = 0": [0, 0, 0, 104, 104, 112, 112, 143, 216], "ζ = 1/8*": [26, 36, 54, 101, 107, 109, 114, 150, 209], "ζ = 1/4*": [49, 64, 93, 94, 101, 109, 119, 169, 196], "ζ = 3/8*": [66, 77, 80, 100, 102, 119, 130, 164, 204], "ζ = 1/2": [72, 73, 80, 97, 105, 124, 137, 155, 212]}, "(ζ, ζ, 0)": {"ζ = 0": [0, 0, 0, 104, 104, 112, 112, 143, 216], "ζ = 1/6*": [54, 77, 94, 98, 98, 114, 120, 177, 188], "ζ = 1/4*": [69, 90, 97, 98, 106, 121, 137, 170, 188], "ζ = 1/3*": [73, 93, 93, 112, 113, 113, 156, 172, 172], "ζ = 1/2": [72, 73, 80, 97, 105, 124, 137, 155, 212]}, "(0, 0, ζ)": {"ζ = 0": [0, 0, 0, 104, 104, 112, 112, 143, 216], "ζ = 1/8*": [9, 9, 16, 103, 103, 112, 112, 142, 217], "ζ = 1/4*": [17, 17, 29, 103, 103, 113, 113, 140, 220], "ζ = 3/8*": [23, 23, 38, 102, 102, 113, 113, 138, 224], "ζ = 1/2": [25, 25, 42, 101, 101, 113, 113, 137, 225]}}, "density_of_states": {"bin_width_cm-1": 20, "percent_of_modes": [0, 2, 5, 14, 23, 20, 12, 6, 7, 7, 4, 0]}, "mean_frequency_cm-1": 114, "mean_frequency_by_element_cm-1": {"Zr": 129, "Te": 106}, "debye_temperature_of_the_mean_frequency_K": 218, "widest_gap_cm-1": 0, "zero_point_energy_meV_per_atom": 21.2, "vibrational_free_energy_meV_per_atom": {"50 K": 20, "100 K": 14, "200 K": -13, "298 K": -51, "600 K": -213, "1000 K": -487}, "vibrational_entropy_J_per_K_mol_atoms": {"50 K": 6.2, "100 K": 17.4, "200 K": 32.6, "298 K": 42.1, "600 K": 59.3, "1000 K": 72.0}, "isochoric_heat_capacity_J_per_K_mol_atoms": {"50 K": 11.8, "100 K": 19.8, "200 K": 23.4, "298 K": 24.2, "600 K": 24.8, "1000 K": 24.9}, "isochoric_specific_heat_at_298_K_J_per_g_K": 0.21, "mean_on_site_force_constant_N_per_m": {"Zr": 105, "Te": 93}, "rms_displacement_along_one_axis_at_298_K_Å": {"Zr": 0.097, "Te": 0.09}, "rms_displacement_along_one_axis_at_0_K_Å": {"Zr": 0.042, "Te": 0.038}, "rms_displacement_by_axis_at_298_K_Å": {"Zr": {"c": 0.104, "perpendicular to c": 0.094}, "Te": {"c": 0.092, "perpendicular to c": 0.089}}}, "measured": ["Measured: heat capacity 74.1 J/(mol K) (298.15 K, low-temperature calorimetry).", "Measured: standard entropy 124.2 J/(mol K) (298.15 K, low-temperature calorimetry)."], "structure": {"cell": {"a": 3.991, "c": 6.723}, "sites": [["Zr", "1a", 0, 0, 0], ["Te", "2d", "1/3", "2/3", 0.2631]], "relaxed_in": "r²SCAN+rVV10", "starting_structure": "a calculated one from the Materials Project"}, "ground_state": {"method": "r²SCAN+rVV10", "program": "dft", "energy_above_hull_meV_per_atom": 0, "magnetic_order": "none"}, "notes_on_the_results": {"notes": ["The zone's boundary is listed only where a wave doubles the cell. The softest mode there has 73% of its kinetic energy on Te and 27% on Zr, and moves the atoms mostly perpendicular to c.", "The spectrum has no gap wider than 6 cm⁻¹.", "The displacements are rough, since they rest on long waves that slide layers, chains or molecules past one another.", "It's calculated as a metal, without LO–TO splitting, so if the real crystal has a gap, the top of each band of modes may be too low.", "The remaining notes are on the crystal's structure and ground state.", "Spin–orbit coupling takes the ground state's density of states at the Fermi level from 0.20 to 0.26 per eV per atom."]}, "run_times": {"this_property": ["r²SCAN+rVV10 single point (3 atoms, 1,944 k-points): 15 s on 4 vCPUs (AMD EPYC).", "r²SCAN+rVV10 single point, 15 runs: from 24 s (3 atoms, 1,944 k-points) to 80 s (6 atoms, 972 k-points) on 16 vCPUs, summing to 12 min.", "phonopy, phonon spectrum and thermal properties from given force constants (3 atoms): 2 s on 4 vCPUs (AMD EPYC).", "phonopy, phonon density of states from given force constants (3 atoms): 2 s on 4 vCPUs (AMD EPYC).", "phonopy, phonon dispersion from given force constants (3 atoms): 1 s on 4 vCPUs (AMD EPYC).", "Together these used 3.2 vCPU-hours."]}}